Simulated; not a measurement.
{"formula": "K4ZnBi2", "space_group": "C222_1", "property": "electric field gradients and quadrupole couplings", "method": {"name": "r²SCAN+rVV10", "program": "dft", "known_error": "In our tests on 74 crystals, 83 quadrupole couplings of various elements lay typically 10% from the measured ones, and within 25% four times in five, though small ones can be far off."}, "notes": ["The gradients are for atoms at rest. Vzz is the tensor's principal value of largest size. A coupling is the size of eQVzz/h, for the isotope's tabulated quadrupole moment Q (Stone, IAEA, INDC(NDS)-0833, 2021, and for Bi arXiv:2503.19488). A site's number counts its element's sites in the structure's order. The gradients are calculated with harder PAW data than usual, which can change the gradients at elements other than Bi by about a tenth.", "Spin–orbit coupling is left out, which can move the gradients at and beside Bi. In our tests it moved some heavy elements' by next to nothing, and Bi's in Bi₂Se₃ by over half.", "The remaining notes are on the crystal's structure and ground state.", "The ground state's two gaps alone don't show whether spin–orbit coupling has inverted the bands.", "Without spin–orbit coupling, the gap in r²SCAN+rVV10 of a compound of Pb, Bi or Po can be far wider than the real one, as it is in PbTe and Bi₂Te₃.", "With spin–orbit coupling a gap in r²SCAN+rVV10 is usually too narrow, unless the bands are inverted, so it needn't be nearer the real one than the gap without."], "caution": "Some of these results are doubtful; see the notes after them.", "structure": {"cell": {"a": 6.237, "b": 10.455, "c": 17.098}, "sites": [["K", "4a", 0.1148, 0, 0], ["K", "4b", 0, -0.0011, 0.25], ["K", "8c", 0.1035, 0.3352, 0.8954], ["Zn", "4b", 0, 0.3353, 0.25], ["Bi", "8c", 0.1127, 0.326, 0.107]], "relaxed_in": "r²SCAN+rVV10", "starting_structure": "a measured one from the Crystallography Open Database"}, "values": {"sites": {"K1": {"Vzz_1e21_V_per_m2": 0.67, "asymmetry": 0.94, "isotope": "39K", "quadrupole_coupling_size_MHz": 0.982, "highest_NQR_line_MHz": 0.558}, "K2": {"Vzz_1e21_V_per_m2": 1.08, "asymmetry": 0.32, "isotope": "39K", "quadrupole_coupling_size_MHz": 1.58, "highest_NQR_line_MHz": 0.804}, "K3": {"Vzz_1e21_V_per_m2": 1.93, "asymmetry": 0.1, "isotope": "39K", "quadrupole_coupling_size_MHz": 2.81, "highest_NQR_line_MHz": 1.41}, "Zn": {"Vzz_1e21_V_per_m2": -13.7, "asymmetry": 0.0, "isotope": "67Zn", "quadrupole_coupling_size_MHz": 40.4, "highest_NQR_line_MHz": 12.1}, "Bi": {"Vzz_1e21_V_per_m2": 26.4, "asymmetry": 0.27, "Vzz_axis": "towards a neighbouring Zn", "isotope": "209Bi", "quadrupole_coupling_size_MHz": 269, "highest_NQR_line_MHz": 44.6}}}, "ground_state": {"method": "r²SCAN+rVV10", "program": "dft", "energy_above_hull_meV_per_atom": 0, "magnetic_order": "none"}, "notes_on_the_results": {"notes": ["By Löwdin's projections, Bi's p orbital along the axis of Vzz holds 1.39 electrons, and the two across it 1.62 each on average. These counts move charge from anions to cations, so they compare only between sites with like neighbours, and to about 0.03 electron. In our tests such counts followed large changes of a gradient, but not always those of about 10%.", "Where the asymmetry is near 1, Vzz's sign and axis say little."]}, "run_times": {"this_property": ["r²SCAN+rVV10 single point with electric field gradients (14 atoms, 72 k-points, 800 eV cutoff): 4.2 min on 4 vCPUs (AMD EPYC).", "r²SCAN+rVV10 single point (14 atoms, 72 k-points): 63 s on 4 vCPUs (AMD EPYC).", "Together these used 21 vCPU-minutes."]}}